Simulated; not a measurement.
{"molecule": "GaMe3(PMe3)", "what": "The cross section and rate for the ionisation of trimethyl(trimethylphosphine)gallium by electrons, with its polarisability, in the gas", "formula": "C6H18GaP", "ligands": {"Me": "methyl", "PMe3": "trimethylphosphine"}, "about": "Each species is calculated as one molecule in vacuum, in its lowest form found. Molecules are chosen to fill series, and some have never been made.", "series": ["The ions of MMe3(PMe3), in the gas", "The ions of Ga(PMe3)X3, in the gas", "The ions of GaMe3L (L neutral), in the gas"], "method": {"structure": "The lowest form found of the neutral, a singlet, from starts that the learned potential OrbMol-v2 proposed. It was relaxed in ωB97X-D3(BJ), in PySCF.", "cross_section": "The binary-encounter-Bethe (BEB) model of Kim and Rudd (Phys. Rev. A 50, 3954), a formula with no fitted constant, on the binding and kinetic energies of Hartree–Fock orbitals from PySCF 2.15.1. Those are in def2-TZVP. The level with the largest share (100%) of the orbital that ωB97X-D3(BJ)'s ion lacks is moved to ωB97M-V's vertical ionisation energy, as is any that lies above that, and the others keep Hartree–Fock's energies, which are often too deep. The rates depend strongly on those levels, so they're rougher than the peak. It's the total over all the ions that a collision gives, but leaves out excitation followed by autoionisation. Orbitals of like energies are listed together. Atoms beyond Ne have that basis uncontracted, and SBKJC core potentials, after Huo and Kim (Chem. Phys. Lett. 319, 576). Ionisation from those cores is left out.", "on_G₀W₀'s_levels": "The same sum, on ωB97X-D3(BJ)'s orbitals in that basis, with their binding energies from PySCF's G₀W₀ (density-fitted, by analytic continuation), and with no level moved. Each estimates a band of the photoelectron spectrum, without spin–orbit coupling, though beyond about 20 eV a real band often breaks up into satellites. Levels that DFT puts deeper than 40 eV only keep DFT's energies, and are marked so. A level's make-up is Löwdin's, in the free atoms' orbitals.", "dipole_and_polarisability": "ωB97M-V without its VV10 term, in PySCF, with all electrons in x2c-TZVPPall and diffuse functions. The polarisability is the electronic part alone, from the dipole in small static fields."}, "checks_against_measurements": ["On 13 measured peak cross sections of main-group molecules (etchants, CO2 and halides of Si, Ga, Ge and Sn), BEB on Hartree–Fock's levels is off by a mean of 1.54 Å² (20.6%), and it misses the limits that were set beforehand (20% in values, 50% in their differences, and 85% of those with the right sign). Its mean signed error is -9.8%, and its largest is 3.71 Å². Its differences between related molecules are 38% off, and 10 of the 11 that are clearly not zero have the right sign. On those 13, BEB on G₀W₀'s levels is off by 22.7%, and misses the limits too. On 7 more (alcohols, oxides of nitrogen and C2H2), which are too few to judge, the two are off by 12.5% and 20.6%, or 16.1% and 19.5% with a rough value for SiMe4.", "The rates, and the cross sections away from the peak, aren't checked.", "On 240 measured photoelectron bands up to 20 eV, of 50 small closed-shell molecules with no metal (matched in order), G₀W₀ is off by a mean of 0.24 eV (1.6%) and at most 1.0 eV, which passes the limit of 3% that was set beforehand. On 58 measured first bands of closed shells, many with heavy atoms, G₀W₀ is off by a mean of 0.15 eV (1.3%) and at most 0.5 eV, which passes the limit of 3% that was set beforehand. Radicals' aren't checked.", "On 16 measured polarisabilities (of hydrides, halides, three metallocenes and OsO4), ωB97M-V is off by a mean of 0.31 Å³ (3.6%), which passes the limit of 6% that was set beforehand, as do its trends. It had no case like this one, so this counts as unchecked."], "vertical_ionisation_energy_eV": {"ωB97M-V": 8.6, "PBE0-D3(BJ)": 8.31, "r²SCAN-D4": 8.12, "B2GP-PLYP-D3(BJ)": 8.52}, "Hartree–Fock_orbitals_[binding_eV,kinetic_eV,electrons]": [[9.5, 34.3, 4, "moved to the ionisation energy"], [9.8, 29.1, 2], [13.5, 25.8, 2], [13.5, 27.6, 8], [13.9, 24.7, 6], [14.3, 23.5, 2], [15.3, 27.5, 2], [15.8, 26.2, 4], [16.6, 24.1, 4], [17.1, 22.4, 2], [20.4, 23.0, 2], [23.7, 38.1, 4], [24.3, 33.4, 2], [26.3, 33.6, 4], [28.8, 29.4, 2], [29.8, 346.3, 10], [120.9, 166.8, 6], [176.9, 88.6, 2], [305.0, 435.9, 12]], "BEB_cross_section_Å²": {"10 eV": 0.545, "12 eV": 1.58, "15 eV": 3.66, "20 eV": 9.16, "30 eV": 17.0, "50 eV": 23.4, "70 eV": 24.6, "100 eV": 23.8, "200 eV": 18.7, "500 eV": 11.0, "1000 eV": 6.73}, "its_peak": {"eV": 72, "Å²": 24.6}, "BEB_rate_coefficient_for_Maxwellian_electrons_m³_per_s": {"kT = 2 eV": {"value": 8.2e-16, "with_the_methods'_highest_and_lowest_ionisation_energies": [8.2e-16, 1e-15]}, "kT = 3 eV": {"value": 5.7e-15, "with_the_methods'_highest_and_lowest_ionisation_energies": [5.7e-15, 6.6e-15]}, "kT = 5 eV": {"value": 3.4e-14, "with_the_methods'_highest_and_lowest_ionisation_energies": [3.4e-14, 3.7e-14]}, "kT = 10 eV": {"value": 1.7e-13, "with_the_methods'_highest_and_lowest_ionisation_energies": [1.7e-13, 1.8e-13]}}, "on_G₀W₀'s_levels": {"G₀W₀_levels_[binding_eV,kinetic_eV,electrons,make-up]": [[8.8, 36.8, 4, "72% C 2p"], [9.2, 31.4, 2, "39% P 3p, 26% C 2p"], [12.7, 26.5, 2, "58% C 2p, 40% H 1s"], [12.7, 28.5, 8, "60% C 2p, 28% H 1s"], [13.1, 25.3, 8, "56% C 2p, 30% H 1s"], [14.4, 28.2, 2, "59% C 2p, 39% H 1s"], [14.9, 26.7, 4, "60% C 2p, 36% H 1s"], [15.5, 24.4, 4, "58% C 2p, 30% H 1s"], [15.9, 22.6, 2, "54% C 2p, 28% H 1s"], [18.5, 25.6, 2, "37% C 2p, 25% P 3s"], [20.7, 52.8, 4, "47% C 2s, 38% H 1s"], [21.2, 42.4, 2, "47% C 2s, 36% H 1s"], [23.2, 55.0, 4, "49% C 2s, 33% H 1s"], [23.8, 331.9, 10, "94% Ga 3d"], [25.0, 25.5, 2, "40% C 2s, 24% P 3s"], [103.2, 165.6, 6, "100% Ga 3p", "DFT's"], [154.1, 87.9, 2, "99% Ga 3s", "DFT's"], [279.1, 435.5, 12, "99% C 1s", "DFT's"]], "BEB_cross_section_Å²": {"10 eV": 0.524, "12 eV": 1.53, "15 eV": 4.37, "20 eV": 10.6, "30 eV": 19.4, "50 eV": 25.9, "70 eV": 27.0, "100 eV": 26.0, "200 eV": 20.4, "500 eV": 12.0, "1000 eV": 7.36}, "its_peak": {"eV": 70, "Å²": 27.0}, "BEB_rate_coefficient_for_Maxwellian_electrons_m³_per_s": {"kT = 2 eV": 8.7e-16, "kT = 3 eV": 6.4e-15, "kT = 5 eV": 3.9e-14, "kT = 10 eV": 2e-13}, "agreement": "Its first level, at 8.80 eV, is 2% above ωB97M-V's vertical ionisation energy without its spin–orbit shift. Its peak is 10% above that on Hartree–Fock's levels, and its rate at kT = 3 eV is 12% above theirs."}, "in_ωB97M-V": {"dipole_moment_D": 5.06, "mean_polarisability_Å³": 20.1}, "atoms_in_ωB97X-D3(BJ)_Å": "Ga 0.000 0.000 0.000; C 1.053 -1.334 -1.054; H 0.875 -1.243 -2.139; H 0.823 -2.372 -0.761; H 2.135 -1.189 -0.896; C -0.187 -0.328 1.964; H -0.920 0.351 2.432; H 0.774 -0.166 2.479; H -0.498 -1.364 2.187; C 0.070 1.905 -0.606; H 1.021 2.375 -0.306; H -0.739 2.513 -0.165; H -0.001 1.996 -1.703; C -2.670 -2.347 -0.566; P -2.262 -0.586 -0.735; C -3.586 0.269 0.167; C -2.598 -0.215 -2.481; H -3.694 -2.569 -0.902; H -1.954 -2.936 -1.157; H -2.560 -2.640 0.489; H -3.452 1.355 0.053; H -4.585 -0.016 -0.195; H -3.501 0.027 1.236; H -1.876 -0.758 -3.108; H -3.621 -0.496 -2.775; H -2.451 0.862 -2.650", "run_times": ["ωB97X-D3(BJ) relaxations of a neutral species, with its vibrations, and its single points in four functionals and with spin–orbit coupling, and its ions at that structure, its Hartree–Fock orbitals and its dipole in small fields, in PySCF (26 atoms): 1,430 s on 8 vCPUs (Intel Xeon).", "ωB97X-D3(BJ) single points of a neutral and its cation, with the neutral's Hartree–Fock orbitals and G0W0 levels, in PySCF (26 atoms): 380 s on 8 vCPUs (AMD EPYC)."]}